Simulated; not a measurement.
{"step": "CH3C(CH2)(CH3)N* → CH3C(CH3)N* + CH2*", "face": "Mo(110)", "about": "Part of a network of reactions for the thermal atomic layer deposition of Mo on itself. The slab was cut from the crystal at rev-vdW-DF2's lattice (a = 3.149 Å), and is 6.7 Å thick, with its lowest 50% of atoms held. In rev-vdW-DF2's tests of this slab with Cl, CO and an adatom, a finer k-mesh than the energies' moved an energy of adsorption by up to 0.03 eV (1.5%), a wider cell (where the site was the same) by 0.02 eV (0.8%), and more held layers by 0.02 eV (0.9%), where the percentages are of those energies' mean size. ", "method": "Plane-wave PAW DFT in our DFT code. rev-vdW-DF2 made the structures and vibrations, from starts that learned potentials proposed, and r²SCAN+rVV10, optB88-vdW and RPBE are single points on those structures. optB88-vdW is close kin to rev-vdW-DF2, so their agreement shows little, and RPBE has no dispersion, so it binds large fragments too weakly. A star marks what is adsorbed. Each fragment is alone in its cell on a clean face, where a film that grows is crowded and rough. Energies are electronic, with no zero-point energy unless they say so. The slab is Mo64, with its lowest 32 atoms held, in a cell of 1.12 nm² by 25 Å, with a dipole correction. Its k-mesh is 2×2 shifted for structures and 3×3 for energies, which are extrapolated from a Gaussian smearing of 0.2 eV. Each energy had a search for lower electronic states. rev-vdW-DF2's also tested for a magnet, and the other methods have spin only where it found one. Wavenumbers are with the slab held still, so by the reduced mass the stretch of a bond to one of its atoms is too low, by up to about half where that atom is much the lighter. Reactants and products are each at their lowest found, and apart, from runs that aren't among those timed here. Atoms count as bonded within 1.22 times the sum of their covalent radii plus 0.1 Å, and hollows of different stacking aren't told apart.", "search": "The learned potential PET-MAD began 18 scans and 40 guesses with the bonds half made, and refined the lowest, which it also tried at 24 other places. Another learned potential climbed from 32 copies of the lowest tops. DFT tried 3 of the lowest paths, and a lower one may exist. Moves between sites and conformers are taken to be faster than the step. One calculator jumped between all these structures, which is the likely cause of any warning on its trajectory's energy.", "known_errors": ["Against 15 barriers of small molecules on Ru, Rh, Ir and NiAl, derived from measurements (three are those of functionals that match molecular beams, one of them RPBE), the mean absolute error was 0.41 eV (46% of the mean size) in rev-vdW-DF2, 0.50 (55%) in r²SCAN+rVV10, 0.35 (39%) in optB88-vdW and 0.16 (18%) in RPBE. On average rev-vdW-DF2 put the 7 from the gas 0.56 eV (77%) too low, the 5 splittings on the surface 0.29 eV (31%) too low and the 3 recombinations 0.28 eV (22%) too high. In rev-vdW-DF2, 29 differences between them of over 0.2 eV (0.87 on average) were 58% off, and 86% had the right sign. So rev-vdW-DF2 missed our pass mark (0.2 eV and 25%, with differences under 50% off and 85% right in sign). RPBE met it. Trends between faces are barely tested. No measured case had a halogen, a precursor or a large ligand, or was on Mo or a silicide.", "A random 162 steps were searched again on PET-MAD alone, about three times as hard and from another seed. In rev-vdW-DF2 its top was over 0.1 eV lower (about 14% of a typical barrier) in 24, and that much higher in 11. Only 10 of the lower ones were converged saddles that lead to the products, and those were at most 0.5 eV lower.", "As a test of the program alone, VASP made r²SCAN+rVV10 single points on the same structures for 1099 steps of smaller fragments without spin. Its barriers differed from our DFT code's by a mean 0.004 eV (0.6% of their mean size), and by at most 0.03."], "outcome": "The top is a saddle that was converged on DFT's forces, with a negative curvature along its mode. DFT relaxations from its two sides gave the structures before and after it. Those could stop at 0.05 eV/Å, so either may be a shelf and no true minimum.", "top_above_the_reactants_eV": {"rev-vdW-DF2": 0.54, "r²SCAN+rVV10": 0.55, "optB88-vdW": 0.57, "RPBE": 0.59, "range": "0.05 eV, 9% of their mean size (0.03 eV without RPBE)"}, "reaction_energy_eV": {"rev-vdW-DF2": -0.21, "r²SCAN+rVV10": -0.28, "optB88-vdW": -0.18, "RPBE": -0.23, "range": "0.10 eV, 44% of their mean size (0.10 eV without RPBE)", "signs": "agree"}, "rates": {"about": "By transition-state theory, at kT/h over the highest in free energy of the top and the two sides, with no tunnelling, diffusion or count of equivalent paths. Where two fragments meet, a constant is per site, and is to be multiplied by both coverages. The adsorbate's atoms vibrate harmonically on a rigid slab, with imaginary modes and those under 50 cm⁻¹ raised to that, which understates the entropy of what is loosely bound.", "°C": [200, 300, 400], "forward": {"rev-vdW-DF2_zero_point_change_to_the_top_eV": -0.09, "rev-vdW-DF2_prefactor_over_the_top_at_300_°C_per_s": "1.4e+13", "log10_rate_constant_per_s": {"rev-vdW-DF2": [8.3, 9.2, 9.9], "r²SCAN+rVV10": [8.2, 9.1, 9.8], "optB88-vdW": [8.0, 9.0, 9.7], "RPBE": [7.7, 8.7, 9.5], "range": [0.6, 0.5, 0.4], "range_without_RPBE": [0.3, 0.2, 0.2]}}, "backward": {"rev-vdW-DF2_zero_point_change_to_the_top_eV": 0.07, "rev-vdW-DF2_prefactor_over_the_top_at_300_°C_per_s": "9.6e+11", "log10_rate_constant_per_s": {"rev-vdW-DF2": [3.4, 4.8, 5.9], "r²SCAN+rVV10": [2.4, 4.1, 5.2], "optB88-vdW": [3.3, 4.8, 5.8], "RPBE": [2.5, 4.1, 5.2], "range": [1.0, 0.7, 0.7], "range_without_RPBE": [1.0, 0.7, 0.7]}}}, "in_rev-vdW-DF2": {"apart": {"CH3C(CH2)(CH3)N*": "C to 2 Mo; H to 1 Mo; N to 3 Mo", "CH2*": "C to 3 Mo; H to 1 Mo", "CH3C(CH3)N*": "C to 1 Mo; N to 3 Mo"}, "along_the_path": {"before": {"eV_against_the_top_on_the_structures_mesh": -0.51, "parting_C1–C4_Å": 1.56, "bonded": "C to 2 Mo; H to 1 Mo; N to 3 Mo"}, "top": {"eV_against_the_top_on_the_structures_mesh": 0.0, "parting_C1–C4_Å": 2.11, "bonded": "C to 3 Mo; H to 1 Mo; C to 1 Mo; N to 3 Mo"}, "after": {"eV_against_the_top_on_the_structures_mesh": -0.44, "parting_C1–C4_Å": 3.14, "bonded": "C to 4 Mo; H to 1 Mo; C to 1 Mo; N to 3 Mo"}}, "at_the_top": {"bonds_to_the_slab_Å": {"C1–Mo(s)": [2.2, 2.34, 2.35], "H3–Mo(s)": [2.07], "C4–Mo(s)": [2.57], "N13–Mo(s)": [2.08, 2.1, 2.15]}, "own_bonds_Å": {"C4–C5": 1.52, "C4–C9": 1.52, "C4–N13": 1.39}, "bader_charge_e": -1.41, "bader_charges_e": {"C1": -0.66, "C4": 0.4, "C5": 0.02, "C9": 0.02, "N13": -1.27}, "work_function_eV": {"clean": 4.84, "with_it": 4.08}, "d_band_centre_of_the_bonded_atoms_when_clean_eV": -0.21, "largest_move_of_a_slab_atom_Å": 0.15, "wavenumbers_cm-1": "364i 96 131 135 172 234 254 278 341 366 430 437 499 540 552 700 810 872 903 960 1014 1036 1174 1228 1338 1353 1355 1396 1406 1428 1432 2557 2897 2907 2913 2965 2973 3010 3018", "structure_Å": "C1 0.00 0.00 1.63; H2 0.27 0.77 2.38; H3 -1.02 -0.36 1.98; C4 0.86 -1.74 2.47; C5 2.12 -1.36 3.22; H6 1.93 -0.50 3.88; H7 2.95 -1.10 2.54; H8 2.44 -2.21 3.84; C9 -0.28 -2.10 3.40; H10 -1.21 -2.30 2.85; H11 0.00 -3.03 3.92; H12 -0.46 -1.32 4.15; N13 0.97 -2.57 1.35; Mo(s) 1.29 -0.87 0.08; Mo(s) 0.38 1.70 0.06; Mo(s) -1.52 -0.72 0.01; Mo(s) 2.32 -3.46 0.05; Mo(s) -0.49 -3.38 0.09"}}, "run_times": ["a search for a fragment's poses with the learned potential PET-MAD (77 atoms): 171 s on 16 vCPUs (AMD EPYC).", "a search for a step's saddles with the learned potential PET-MAD (77 atoms): 316 s on 16 vCPUs (AMD EPYC).", "rev-vdW-DF2 search for a saddle and its ends in our DFT code, with the learned potential PET-MAD choosing the steps (77 atoms): 497 s on 16 vCPUs (AMD EPYC).", "rev-vdW-DF2 relaxation of a slab in our DFT code (64 atoms): 29 s on 16 vCPUs (AMD EPYC).", "rev-vdW-DF2 single point on a slab in our DFT code, with a search for lower electronic states, 3 runs (64 to 77 atoms): 20 to 281 s each on 16 vCPUs (AMD EPYC).", "r²SCAN+rVV10 single point on a slab in our DFT code, with a search for lower electronic states, 2 runs (64 to 77 atoms): 128 to 166 s each on 16 vCPUs (AMD EPYC).", "optB88-vdW single point on a slab in our DFT code, with a search for lower electronic states, 2 runs (64 to 77 atoms): 41 to 49 s each on 16 vCPUs (AMD EPYC).", "RPBE single point on a slab in our DFT code, with a search for lower electronic states, 2 runs (64 to 77 atoms): 39 to 45 s each on 16 vCPUs (AMD EPYC).", "searches for saddles and their ends with a learned potential, and not DFT (77 atoms): 10 s on one shared H100.", "rev-vdW-DF2 force constants of an adsorbate by finite differences in our DFT code, 3 runs (77 atoms): 355 to 446 s each on 16 vCPUs (AMD EPYC)."]}